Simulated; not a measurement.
{"formula": "WSi2O6", "space_group": "C2/c", "property": "surface energy and band edges", "of": {"face": "(1 0 0)", "terminations": ["2 O, with Si at 0.49 Å beneath it as cut", "O, with W at 1.12 Å beneath it as cut"]}, "method": {"name": "r²SCAN+U (U = 3 eV on W) on a slab, with HSE06 for the band edges that are marked so", "program": "dft", "known_error": "Magnets with a gap are untested, and on ten faces of other crystals ionisation energies were on average 0.8 eV too low in r²SCAN and 0.4 eV off in HSE06, and up to 1.7 and 1.1 too low. No slab in those tests had a U."}, "notes": ["The slab was started in the crystal's magnetic order, and no other was tried at the face.", "The band edges are the crystal's own, and leave out the face's states in the gap, which either side may hold.", "The moments are sizes, for each element's outermost atoms, however deep those lie. Each is within a sphere whose radius is about 0.4 of its atom's shortest bond, so a change in that bond at the face changes the value by that alone.", "The cut parts a slightly buckled plane of atoms, and a face that ends in the whole plane can have very different values.", "The cut breaks 4.1 Si–O (1.67 Å) and 4.1 W–O (1.97 Å) bonds per nm², for the two new faces together.", "The slab's two sides differ, so its energy and stress are their means, and any pair of numbers is in the order of the terminations.", "The slab is bare and stoichiometric. A learned potential (PET-OMat) chose its cut and starting positions, from which r²SCAN+U relaxed it, with its middle held. A reconstruction may have been missed.", "The values leave out spin–orbit coupling.", "The remaining notes are on the crystal's structure and ground state.", "The gap in r²SCAN+U may be too narrow, but a U on Mo or W can also open a gap in a crystal that is really a metal.", "The magnetic orders were compared without spin–orbit coupling, which is strong on W, and can change which is lowest.", "r²SCAN+U can choose the wrong magnetic order, or give one to a crystal that really has none."], "caution": "Some of these results are doubtful; see the notes after them.", "structure": {"cell": {"a": 9.724, "b": 9.093, "c": 5.373, "beta": 110.65}, "sites": [["W", "4e", 0, 0.1061, 0.25], ["Si", "8f", 0.1933, 0.4187, 0.2457], ["O", "8f", 0.1237, 0.0641, 0.6352], ["O", "8f", 0.1397, 0.2516, 0.2082], ["O", "8f", 0.1387, 0.4977, 0.4636]], "relaxed_in": "r²SCAN+U (U = 3 eV on W)", "starting_structure": "a calculated one from the Alexandria database", "slab": {"atoms": 90, "thickness_A": 22.7, "surface_cell": {"a": 5.37, "b": 9.09, "gamma": 90.0}}}, "values": {"mean_surface_energy_J_per_m2": 0.8, "ionisation_energy_eV": [5.51, 5.64], "electron_affinity_eV": [3.59, 3.72], "ionisation_energy_hse06_eV": [5.26, 5.4], "electron_affinity_hse06_eV": [3.54, 3.69], "filled_surface_states_above_valence_top_eV": 0.27, "empty_surface_states_below_conduction_bottom_eV": 0.12, "mean_tensile_surface_stress_averaged_over_directions_N_per_m": 2.9, "outer_atoms_move_out_from_slab_middle_A": [{"O": {"least": -0.1, "greatest": 0.17}}, {"O": -0.23}], "moment_within_spheres_of_topmost_atoms_μB": [{"W": 0.87}, {"W": 0.81}], "their_moment_within_spheres_in_the_crystal_μB": [{"W": 0.91}, {"W": 0.91}]}, "ground_state": {"method": "r²SCAN+U", "program": "dft", "energy_above_hull_meV_per_atom": 84, "magnetic_order": "ferromagnetic", "kind_of_order_is_decided_in_this_method": false}, "notes_on_the_results": {"notes": ["Relaxing forms new Si–O bonds of 1.67 Å in place of severed ones.", "It moves O atoms by up to 1.8 Å, so the values are of a face that has rearranged, and may no longer end as it was cut.", "The surface energy isn't converged with thickness, or else the two slabs' spins or orbitals are in different states: a thinner slab gives 0.88 J/m².", "In HSE06 the crystal and the slab may have their open shells in different states, so its band edges are less sure.", "In the slab's middle, the orbitals that have a U started from the crystal's own filling. Near its faces they went on from a thinner slab's, which had started from that too. The free atoms were slightly shaken. Some or all of the outer W ions ended in another filling than the crystal's. The outer ions' other fillings weren't searched, and one may lie lower.", "The remaining notes are on the crystal's structure and ground state.", "Started from a learned potential's guess instead, DFT relaxes the crystal into another form, with space group C2/c and 11.99 Å³ per atom, which is 10 meV per atom lower.", "Another structure of this formula, one from the Materials Project in space group C2/c too, with much the same sites but 3% smaller in volume, lies 10 meV per atom below the crystal.", "The magnetic order is undecided, since the lowest states are too close to rank with confidence.", "The gap depends on the order: in r²SCAN+U and on the same k-points, another state, with opposed spins and no net moment, has a gap that is 0.06 eV wider.", "A U works against bonds between atoms of Mo or W, and favours moments in their place. In this crystal, atoms of Mo or W have moments, and their polyhedra share edges or faces. Not all such neighbours really bond. But if these do, their moments, their couplings and the gap may be false, and a form with shorter bonds may be more stable. An oxide may also seem much more stable than it is: of 36 with such moments, the U lowered the energy above the hull in 28, and by over 100 meV per atom in 11."]}, "run_times": {"this_property": ["The learned potential PET-OMat, first guess at the structure, which DFT may not use (18 atoms): 11 s on 4 vCPUs (AMD EPYC).", "The learned potential PET-OMat, screening and relaxations of candidate slabs, 4 runs: from 96 s (at most 96 atoms, 1 face) to 8.5 min (at most 96 atoms, 14 faces) on 16 vCPUs, summing to 15 min.", "r²SCAN+U single point, 14 runs (spin-polarised): from 8 s (18 atoms, 72 k-points) to 13 min (90 atoms, 66 k-points, cell with vacuum) on 16 vCPUs (AMD EPYC), summing to 24 min.", "r²SCAN+U single point (18 atoms, 4×4×4 k-mesh, spin-polarised): 18 s on 4 vCPUs (AMD EPYC).", "r²SCAN+U relaxation in a fixed cell, 9 runs (spin-polarised): from 27 s (18 atoms, 4×4×4 k-mesh, 6 steps) to 3.4 min (90 atoms, 6 k-points, cell with vacuum, 9 steps) on 16 vCPUs (AMD EPYC), summing to 13 min.", "r²SCAN+U single point with band energies, 3 runs (spin-polarised, cell with vacuum): from 92 s (54 atoms, 16 k-points, bands at 29 k-points) to 3.6 min (90 atoms, 12 k-points, bands at 22 k-points) on 16 vCPUs (AMD EPYC), summing to 8.5 min.", "r²SCAN+U single point with band energies (18 atoms, 36 k-points, bands at 1 k-point, spin-polarised): 12 s on 4 vCPUs (AMD EPYC).", "HSE06 single point with band energies, 2 runs (18 atoms, 36 k-points, bands at 3 k-points, spin-polarised): 28 to 35 s each on 16 vCPUs (AMD EPYC).", "PBEsol+U single point, 2 runs (18 atoms, 12 k-points, spin-polarised): 6 to 8 s each on 4 vCPUs (AMD EPYC).", "PBEsol+U search for the lowest filling of the orbitals (18 atoms, 12 k-points, spin-polarised, light settings): 31 s on 4 vCPUs (AMD EPYC).", "HSE06 single point, 3 runs (spin-polarised, cell with vacuum): from 10 min (36 atoms, 6 k-points) to 41 min (54 atoms, 6 k-points) on 16 vCPUs (AMD EPYC), summing to 75 min.", "Together these used 37 vCPU-hours.", "These runs were for 3 cuts of its faces together."]}}